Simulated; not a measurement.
{"formula": "RuSe2", "space_group": "Pa-3", "property": "relaxed structure and ground state", "method": {"name": "LAK", "program": "VASP 6.6.1", "in_general": "The crystal is relaxed with density functional theory in VASP, a plane-wave PAW code, using LAK, a meta-GGA functional, with spin. DFT starts from a learned potential's guess (PET-MAD or PET-OMat) where that lies near the starting structure, and from the starting structure too where the guess goes far. A few collinear magnetic orders are tried wherever a moment survives, and the relaxation keeps the starting symmetry unless such an order lowers it. All this is at 0 K, for perfectly ordered crystals, without zero-point energy, spin–orbit coupling, a Hubbard U or long-range dispersion forces. VASP gives the energies, forces and stresses, and our own optimiser moves the atoms and the cell, with the stress corrected for the finite cutoff."}, "structure": {"cell": {"a": 6.081}, "sites": [["Ru", "4a", 0, 0, 0], ["Se", "8c", 0.3832, 0.3832, 0.3832]], "relaxed_in": "LAK", "starting_structure": "a measured one from the Crystallography Open Database", "before_relaxation": {"space_group": "Pa-3", "cell": {"a": 5.934}, "sites": [["Ru", "4a", 0, 0, 0], ["Se", "8c", 0.3807, 0.3807, 0.3807]]}}, "values": {"volume_Å3_per_atom": 18.74, "density_g_per_cm3": 7.65, "formation_energy_eV_per_atom": -0.495, "band_gap_eV": 1.05, "least_direct_gap_eV": 1.28, "magnetic_order": "none"}, "measured": ["Measured at an unlisted temperature: a = 5.934 Å (Lutz et al., Acta Crystallographica C, 1990; COD 9014395). The relaxed volume is 7.6% larger. In the measured cell, the relaxed fractional coordinates put every atom within 0.03 Å of its measured place."], "notes_on_the_results": {"notes": ["Relaxed RuSe₂: space group Pa-3, 12 atoms in the primitive cell, 18.74 Å³ per atom, 7.65 g/cm³", "Neighbours: Ru has 6 Se at 2.54 Å [RuSe₆ octahedron, angles 86 to 94°]. Se has 1 Se at 2.46 Å and 3 Ru at 2.54 Å.", "Formation energy: −0.495 eV per atom, from hcp Ru (space group P6_3/mmc) and trigonal Se (space group P3_121).", "Magnetism: no moments survive from a start with parallel spins.", "Band gap (LAK): 1.05 eV, indirect, from a point near k = (0.43, 0, 0) to Γ. The least direct gap is 1.28 eV, at Γ. Here k is in the reciprocal axes of the conventional cell."]}, "run_times": {"this_calculation": ["VASP, LAK single point, 2 runs (12 atoms): 1.7 min (3×3×3 k-mesh, spin-polarised, light settings) and 2.2 min (5×5×5 k-mesh) on 4 vCPUs.", "The learned potential PET-OMat, finite-difference Hessian to precondition DFT's relaxation (12 atoms): 8 s on 4 vCPUs (Intel Xeon).", "VASP, LAK relaxation (12 atoms, 54 k-points, 4 steps): 5.0 min on 4 vCPUs (Intel Xeon).", "VASP, LAK single point with band energies (12 atoms, 54 k-points, bands at 52 k-points): 8.2 min on 4 vCPUs (AMD EPYC).", "Together these used 69 vCPU-minutes."]}}